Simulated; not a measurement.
{"formula": "ScZrIn2", "space_group": "Cmmm", "property": "a calculation that gave no result", "of": {"calculation": "magnetocrystalline anisotropy", "settings": {"functional": "r2SCAN", "self-consistent": false}}, "method": {"name": "magnetocrystalline anisotropy, for the crystal as relaxed in r²SCAN", "program": "dft"}, "notes": ["The remaining notes are on the crystal's structure and ground state.", "r²SCAN can give a metal moments that are too large, or that the real one lacks, and can choose the wrong order."], "caution": "The crystal's structure or ground state is in some doubt; see the notes after the results.", "structure": {"cell": {"a": 6.345, "b": 8.845, "c": 3.15}, "sites": [["Sc", "2a", 0, 0, 0], ["Zr", "2b", 0.5, 0, 0], ["In", "4f", 0.25, 0.25, 0.5]], "relaxed_in": "r²SCAN", "starting_structure": "a calculated one from the Alexandria database"}, "ground_state": {"method": "r²SCAN", "program": "dft", "energy_above_hull_meV_per_atom": 10, "magnetic_order": "antiferromagnetic", "kind_of_order_is_decided_in_this_method": false}, "notes_on_the_results": {"notes": ["The anisotropy is not settled, since the spins' response to spin–orbit coupling could not be solved.", "The remaining notes are on the crystal's structure and ground state.", "Another structure of this formula, one from Alexandria in space group P4/mmm, lies 8 meV per atom below the crystal.", "The magnetic order is undecided, since the lowest states are too close to rank with confidence."]}, "run_times": {"this_calculation": ["r²SCAN single point with force-theorem magnetic anisotropy, stopped by an error (16 atoms, 120 k-points, spin-polarised): 67 s on 16 vCPUs (AMD EPYC)."]}}